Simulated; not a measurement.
{"fragment": "SiI3CH3", "formula": "SiCH3I3", "face": "TaSi₂(10-12)", "about": "Part of a network of reactions for the thermal atomic layer deposition of TaSi2 on itself. The slab was cut from the crystal at rev-vdW-DF2's lattice (a = 4.800, c = 6.586 Å), and is 7.6 Å thick, with its lowest 52% of atoms held and Si outermost. In rev-vdW-DF2 it had the lowest surface energy of 24 endings of 6 low-index faces that aren't polar, each in its smallest cell, at chemical potentials midway between those of the film's equilibria with its two neighbouring solids. In rev-vdW-DF2's tests of this slab with Cl, CO and an adatom, a finer k-mesh than the energies' moved an energy of adsorption by up to 0.009 eV (0.6%), a wider cell (where the site was the same) by 0.01 eV (0.7%), and more held layers by 0.06 eV (3.8%), where the percentages are of those energies' mean size.", "method": "Plane-wave PAW DFT. rev-vdW-DF2 made the structures and vibrations, from starts that learned potentials proposed, and r²SCAN+rVV10, optB88-vdW and RPBE are single points on those structures. optB88-vdW is close kin to rev-vdW-DF2, so their agreement shows little, and RPBE has no dispersion, so it binds large fragments too weakly. A star marks what is adsorbed. Each fragment is alone in its cell on a clean face, where a film that grows is crowded and rough. Energies are electronic, with no zero-point energy unless they say so. The slab is Ta27Si60, with its lowest 45 atoms held, in a cell of 1.53 nm² by 27.5 Å, with a dipole correction. Its k-mesh is 2×2 shifted for structures and 3×3 shifted for energies, which are extrapolated from a Gaussian smearing of 0.2 eV. Each energy had a search for lower electronic states. rev-vdW-DF2's also tested for a magnet, and the other methods have spin only where it found one. Free molecules and solids were relaxed in rev-vdW-DF2 too, in cells and meshes of their own, and each method has one cutoff for them and the slab. Atoms count as bonded within 1.22 times the sum of their covalent radii plus 0.1 Å, and hollows of different stacking aren't told apart. Wavenumbers are with the slab held still, so by the reduced mass the stretch of a bond to one of its atoms is too low, by up to about half where that atom is much the lighter.", "search": "The learned potential PET-MAD relaxed 112 starts, which were made by bringing the free molecule down onto the face, so a form that lies behind a barrier isn't among them. It then tried 96 changes to the lowest. Another learned potential relaxed 144 more starts. DFT relaxed 5 of the proposed structures.", "known_errors": ["Against 9 binding energies of H, O and small molecules on Ru, Rh and Ir, derived from measurements, the mean absolute error was 0.33 eV (29% of the mean size) in rev-vdW-DF2, 0.49 (43%) in r²SCAN+rVV10, 0.33 (29%) in optB88-vdW and 0.29 (25%) in RPBE. In rev-vdW-DF2, all of them were too strong. RPBE's error is mostly that of NH₃ and two alkanes, which it binds too weakly or not at all. In rev-vdW-DF2, 7 differences between them of over 0.2 eV (0.61 on average) were 25% off, and 100% had the right sign. So rev-vdW-DF2 missed our pass mark (0.2 eV and 25%, with differences under 50% off and 85% right in sign). Trends between faces are barely tested. No measured case had a halogen, a precursor or a large ligand, or was on Mo or a compound.", "A random 75 early fragments were searched again, about three times as hard and from another seed. In rev-vdW-DF2 that found a state over 0.1 eV lower (3% of a mean formation energy) in 6 of them, by at most 0.8 eV. The larger ones among them had had about 50 to 65 starts on PET-MAD, where later ones have 112."], "adsorption_energy_eV": {"reaction": "SiI3CH3(g) → SiI3CH3*", "rev-vdW-DF2": -0.67, "r²SCAN+rVV10": -0.67, "optB88-vdW": -0.74, "RPBE": 0.47, "range": "1.21 eV, 190% of their mean size (0.07 eV without RPBE)", "signs": "differ, but only by RPBE's"}, "formation_energy_eV": {"reaction": "CH4(g) + SiH4(g) + 3 HI(g) → SiI3CH3* + 4 H2(g)", "rev-vdW-DF2": -2.63, "r²SCAN+rVV10": -2.7, "optB88-vdW": -2.74, "RPBE": -1.12, "range": "1.62 eV, 71% of their mean size (0.11 eV without RPBE)", "signs": "agree"}, "desorption": {"about": "Whole, by detailed balance with an ideal gas, assuming that every collision sticks with no barrier, on 15 sites a nm². It may react sooner. The adsorbate's atoms vibrate harmonically on a rigid slab, with imaginary modes and those under 50 cm⁻¹ raised to that, which understates the entropy of what is loosely bound.", "°C": [200, 300, 400], "rev-vdW-DF2_zero_point_change_on_adsorbing_eV": 0.01, "free_energy_of_adsorption_at_10_Pa_eV": {"rev-vdW-DF2": [0.68, 0.95, 1.22], "r²SCAN+rVV10": [0.68, 0.95, 1.21], "optB88-vdW": [0.62, 0.89, 1.15]}, "log10_rate_constant_per_s": {"rev-vdW-DF2": [10.9, 11.9, 12.6], "r²SCAN+rVV10": [10.9, 11.9, 12.6], "optB88-vdW": [10.2, 11.4, 12.1], "range": [0.7, 0.5, 0.5]}, "unbound_at_this_structure_or_too_weakly_bound_for_a_rate_in": ["RPBE"]}, "in_rev-vdW-DF2": {"bonded": "I to 1 Ta", "bonds_to_the_slab_Å": {"I7–Ta(s)": [3.09]}, "own_bonds_Å": {"C1–H2": 1.1, "C1–H3": 1.1, "C1–H4": 1.1, "C1–Si5": 1.87, "Si5–I6": 2.47, "Si5–I7": 2.54, "Si5–I8": 2.45}, "bader_charge_e": 0.03, "bader_charges_e": {"C1": -0.72, "H2": 0.04, "H3": 0.04, "H4": 0.04, "Si5": 1.88, "I6": -0.44, "I7": -0.38, "I8": -0.44}, "work_function_eV": {"clean": 4.94, "with_it": 4.04}, "d_band_centre_of_the_bonded_atoms_when_clean_eV": 0.62, "largest_move_of_a_slab_atom_Å": 0.13, "wavenumbers_cm-1": "12 19 27 30 32 55 68 76 111 138 146 175 221 334 371 695 767 778 1227 1393 1395 2946 3034 3037", "poses_and_their_eV_above_it_on_the_structures_mesh": [["I to 1 Ta", 0.0], ["I to 1 Ta", 0.05], ["no bond to the slab", 0.08], ["I to 1 Ta", 0.09]], "structure_Å": "C1 0.00 0.00 5.48; H2 -1.04 0.29 5.69; H3 0.67 0.83 5.75; H4 0.26 -0.88 6.08; Si5 0.19 -0.40 3.66; I6 2.52 -1.01 3.14; I7 -0.37 1.69 2.35; I8 -1.32 -2.17 2.88; Ta(s) -0.49 1.08 -0.68"}, "run_times": ["a search for a fragment's poses with the learned potential PET-MAD (95 atoms): 514 s on 16 vCPUs (AMD EPYC).", "relaxations with a learned potential, and not DFT (95 atoms): 15 s on one shared H100.", "rev-vdW-DF2 relaxation of a slab, 6 runs (87 to 95 atoms): 36 to 496 s each on 16 vCPUs (AMD EPYC, Intel Xeon).", "rev-vdW-DF2 single point on a slab, with a search for lower electronic states, 3 runs (87 to 95 atoms): 43 to 578 s each on 16 vCPUs (AMD EPYC).", "r²SCAN+rVV10 single point on a slab, with a search for lower electronic states, 2 runs (87 to 95 atoms): 307 to 309 s each on 16 vCPUs (AMD EPYC).", "optB88-vdW single point on a slab, with a search for lower electronic states, 2 runs (87 to 95 atoms): 106 to 121 s each on 16 vCPUs (AMD EPYC, Intel Xeon).", "RPBE single point on a slab, with a search for lower electronic states, 2 runs (87 to 95 atoms): 62 to 67 s each on 16 vCPUs (AMD EPYC).", "rev-vdW-DF2 force constants of an adsorbate by finite differences in the DFT code, 2 runs (95 atoms): 516 to 640 s each on 16 vCPUs (AMD EPYC)."]}